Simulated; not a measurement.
{"material": "amorphous Si₀.₉Mg₀.₁O₁.₉ on SiGe₃", "family": "amorphous insulators on silicon, germanium and other cubic channels", "design": {"channel": "SiGe3", "host": "Si", "guest": "Mg", "share": 0.1, "nitrogen": 0}, "what": "one periodic stack of amorphous Si₀.₉Mg₀.₁O₁.₉ and SiGe₃(001), with two interfaces", "formula": "Mg5Ge64O107Si67", "method": "A stack is periodic, with two abrupt interfaces on SiGe₃(001), and has no native oxide, interlayer, hydrogen or fixed charge. The insulator has just enough extra anions to take the electrons of the faces' cut bonds. The channel is an unstrained, ordered cell of eight atoms, and not a random alloy. The insulator was melted and quenched between the faces by the learned potential PET-MAD, with every mass set to 25 u, under restraints that keep the channel whole, its back bonds free of anions, the anions apart and the film unpolarised. Then r²SCAN relaxed it for up to about eight steps at one k-point, with the channel's inner planes held, and lined up the two sides by the potentials at their atoms. The insulator's edges are medians over 6 cells of the glass alone, which PET-MAD quenched and r²SCAN relaxed. They are from PBE0 with 1/ε∞ of exact exchange, in one snapshot of PET-MAD's zero-point and 300 K vibrations. The channel's edges are HSE06's at r²SCAN's lattice, with the valence edge raised as spin–orbit coupling raises r²SCAN's. The code is our DFT code, but for the channel's lattice and spin–orbit shift and the glass's ε∞, which are VASP's.", "check_against_measurements": {"summary": "This method failed its check, against internal photoemission from one group on 12 channels and photoemission from seven groups on silicon. Between channels, a change in the insulator's conduction edge over the channel's valence edge was 0.68 eV off (root mean square), where 0.5 was allowed and predicting no change gives 0.70. A change of insulator was 0.69 eV off for electrons, against 0.64, and 0.87 for holes, against 0.92. Without silica, both were about twice as far off as predicting no change. Against internal photoemission, the conduction edges of insulators other than silica lay 0.5 eV too low on silicon, on average, and 0.5 eV too high on germanium. Barriers for holes were 0.7 eV too high on average, and Al₂O₃'s and HfO₂'s on silicon 0.9 to 2.3 eV too high. Nine of the alloy channels weren't compared, SiGe among them. The channel's gap, which the barrier for electrons subtracts, is unchecked, as are the density, the permittivity and the bonds.", "properties": {}}, "caveats": ["The potential feels no long-range field, and it sets where the ions near the interface end up, and so the interface's dipole. Melting eight pairs again in r²SCAN moved their mean barriers by up to 0.7 eV, and the standard errors leave that out.", "A stack has a gap if r²SCAN gives it over 0.3 eV at its one k-point. The others are averaged in, and the mean is unsound if they are the majority.", "By our own rule, a cell is partly crystallised if its cations' strongest Bragg peak is over half a perfect crystal's. Glassy ones have 0.15 to 0.4 of it, and some lie between.", "The hybrid's gaps of these glasses can miss those of real films by about 2 eV either way. Silica's is 9.9 eV against a measured 8.9 (Afanas'ev and Stesmans, 2000)."], "this_stack": {"electron_barrier_ev": 3.203, "hole_barrier_ev": 4.849, "r2scan_gap_at_one_k_point_ev": 0.677}, "mean_of_all_stacks": {"electron_barrier_ev": 3.757, "hole_barrier_ev": 4.295, "percent_with_a_gap": 50.0}, "partly_crystallised": false, "strongest_bragg_peak_of_the_cations": 0.195, "mean_atom_of_the_channel_faces": {"bonds_to_insulator_anions": 2.0, "bonds_to_insulator_cations": 0.0, "bonds_along_the_face": 0.0, "share_with_under_four_bonds": 0.062}, "largest_force_left_ev_angstrom": 0.154, "quench_ps": 13.8, "structure_from_learned_potential": {"lattice_angstrom": [[11.229, 0.0, 0.0], [0.0, 11.229, 0.0], [0.0, 0.0, 33.297]], "sites_fractional": [["Ge", 0.0288, 0.0113, 0.4214], ["Ge", 0.2355, 0.2243, 0.4138], ["Ge", 0.0146, 0.5238, 0.4146], ["Ge", 0.2943, 0.8158, 0.4295], ["Ge", 0.5167, 0.0156, 0.4138], ["Ge", 0.7213, 0.2343, 0.4319], ["Ge", 0.5222, 0.5272, 0.4123], ["Ge", 0.7357, 0.7289, 0.4129], ["Ge", 0.3764, 0.1217, 0.3722], ["Ge", 0.3623, 0.6429, 0.3831], ["Ge", 0.8709, 0.126, 0.3856], ["Ge", 0.875, 0.6205, 0.3717], ["Si", 0.1297, 0.3793, 0.3784], ["Si", 0.1419, 0.8786, 0.3794], ["Si", 0.6317, 0.3709, 0.3805], ["Si", 0.6338, 0.8807, 0.3753], ["Si", 0.2496, 0.9977, 0.3348], ["Si", 0.2526, 0.5034, 0.3388], ["Si", 0.7567, 0.0047, 0.3378], ["Si", 0.7465, 0.4938, 0.3361], ["Ge", 0.9984, 0.252, 0.3399], ["Ge", 0.0073, 0.7573, 0.3378], ["Ge", 0.504, 0.2562, 0.3368], ["Ge", 0.5015, 0.753, 0.3379], ["Ge", 0.1264, 0.1236, 0.2951], ["Ge", 0.3736, 0.3764, 0.2951], ["Ge", 0.1264, 0.6236, 0.2951], ["Ge", 0.3736, 0.8764, 0.2951], ["Ge", 0.6264, 0.1236, 0.2951], ["Ge", 0.8736, 0.3764, 0.2951], ["Ge", 0.6264, 0.6236, 0.2951], ["Ge", 0.8736, 0.8764, 0.2951], ["Ge", 0.0014, 0.9986, 0.252], ["Ge", 0.2486, 0.2514, 0.252], ["Ge", 0.0014, 0.4986, 0.252], ["Ge", 0.2486, 0.7514, 0.252], ["Ge", 0.5014, 0.9986, 0.252], ["Ge", 0.7486, 0.2514, 0.252], ["Ge", 0.5014, 0.4986, 0.252], ["Ge", 0.7486, 0.7514, 0.252], ["Ge", 0.3736, 0.1236, 0.2098], ["Ge", 0.3736, 0.6236, 0.2098], ["Ge", 0.8736, 0.1236, 0.2098], ["Ge", 0.8736, 0.6236, 0.2098], ["Si", 0.1264, 0.3764, 0.2098], ["Si", 0.1264, 0.8764, 0.2098], ["Si", 0.6264, 0.3764, 0.2098], ["Si", 0.6264, 0.8764, 0.2098], ["Si", 0.2486, 0.9986, 0.1686], ["Si", 0.2486, 0.4986, 0.1686], ["Si", 0.7486, 0.9986, 0.1686], ["Si", 0.7486, 0.4986, 0.1686], ["Ge", 0.0014, 0.2514, 0.1686], ["Ge", 0.0014, 0.7514, 0.1686], ["Ge", 0.5014, 0.2514, 0.1686], ["Ge", 0.5014, 0.7514, 0.1686], ["Ge", 0.1264, 0.1236, 0.1265], ["Ge", 0.3736, 0.3764, 0.1265], ["Ge", 0.1264, 0.6236, 0.1265], ["Ge", 0.3736, 0.8764, 0.1265], ["Ge", 0.6264, 0.1236, 0.1265], ["Ge", 0.8736, 0.3764, 0.1265], ["Ge", 0.6264, 0.6236, 0.1265], ["Ge", 0.8736, 0.8764, 0.1265], ["Ge", 0.9941, 0.0063, 0.0855], ["Ge", 0.2509, 0.2509, 0.0812], ["Ge", 0.9981, 0.5028, 0.082], ["Ge", 0.244, 0.7539, 0.0811], ["Ge", 0.5072, 0.9956, 0.0815], ["Ge", 0.7493, 0.2509, 0.0842], ["Ge", 0.5021, 0.494, 0.0834], ["Ge", 0.7532, 0.7504, 0.0824], ["Ge", 0.3884, 0.1238, 0.0379], ["Ge", 0.3647, 0.6069, 0.0429], ["Ge", 0.8444, 0.0989, 0.0433], ["Ge", 0.8739, 0.6308, 0.0367], ["Si", 0.1076, 0.3656, 0.0412], ["Si", 0.116, 0.8947, 0.042], ["Si", 0.6352, 0.3788, 0.0413], ["Si", 0.6396, 0.8773, 0.0393], ["Si", 0.222, 0.0376, 0.0029], ["Si", 0.239, 0.4799, 0.0021], ["Si", 0.7327, 0.9846, 0.9839], ["Si", 0.7725, 0.4765, 0.9984], ["Ge", 0.9492, 0.2431, 0.0008], ["Ge", 0.968, 0.8001, 0.9974], ["Ge", 0.5546, 0.2304, 0.9945], ["Ge", 0.5044, 0.7364, 0.0093], ["Si", 0.1094, 0.6913, 0.7051], ["O", 0.2296, 0.9611, 0.9609], ["O", 0.1153, 0.3313, 0.9382], ["O", 0.2369, 0.9937, 0.7949], ["O", 0.4314, 0.6973, 0.754], ["O", 0.0099, 0.5293, 0.918], ["Si", 0.3971, 0.1029, 0.9008], ["O", 0.6474, 0.1948, 0.6693], ["O", 0.0684, 0.5651, 0.7268], ["Si", 0.2825, 0.7377, 0.8809], ["O", 0.4477, 0.681, 0.5806], ["O", 0.5428, 0.3075, 0.9449], ["O", 0.3034, 0.8849, 0.6294], ["O", 0.0303, 0.7481, 0.9506], ["O", 0.8843, 0.1095, 0.8733], ["O", 0.1215, 0.195, 0.595], ["Si", 0.0483, 0.3996, 0.9022], ["Si", 0.9376, 0.5132, 0.7144], ["O", 0.3918, 0.6704, 0.8592], ["O", 0.2553, 0.7027, 0.7024], ["Si", 0.308, 0.9993, 0.5413], ["Si", 0.7022, 0.847, 0.9042], ["O", 0.5239, 0.1543, 0.8841], ["O", 0.9173, 0.0581, 0.6065], ["O", 0.6674, 0.1196, 0.9843], ["O", 0.9273, 0.0001, 0.802], ["O", 0.5715, 0.3666, 0.8625], ["O", 0.6515, 0.6505, 0.746], ["O", 0.2991, 0.0778, 0.5006], ["Si", 0.6084, 0.3871, 0.8148], ["Si", 0.3688, 0.7772, 0.7187], ["O", 0.1213, 0.4132, 0.5739], ["O", 0.2049, 0.3592, 0.6487], ["Si", 0.4257, 0.2171, 0.5721], ["Si", 0.9624, 0.2744, 0.6967], ["O", 0.3762, 0.8746, 0.5398], ["Si", 0.9806, 0.0861, 0.8362], ["Si", 0.5888, 0.2783, 0.9005], ["O", 0.5883, 0.2656, 0.7891], ["O", 0.7708, 0.7118, 0.5557], ["O", 0.3418, 0.2639, 0.4514], ["O", 0.7489, 0.7288, 0.927], ["O", 0.0647, 0.274, 0.7308], ["O", 0.196, 0.3271, 0.7907], ["O", 0.5973, 0.593, 0.8897], ["O", 0.0626, 0.8083, 0.726], ["Si", 0.8751, 0.4009, 0.4906], ["O", 0.0975, 0.0289, 0.8572], ["O", 0.9889, 0.4484, 0.815], ["O", 0.9619, 0.727, 0.5107], ["Si", 0.5327, 0.6972, 0.8634], ["O", 0.5957, 0.8384, 0.5368], ["O", 0.8191, 0.9138, 0.5204], ["O", 0.1246, 0.5142, 0.5028], ["Si", 0.8626, 0.4788, 0.7951], ["O", 0.8476, 0.5145, 0.5213], ["O", 0.958, 0.628, 0.5862], ["O", 0.3757, 0.0824, 0.5741], ["O", 0.853, 0.6319, 0.7107], ["O", 0.4193, 0.2678, 0.6695], ["Si", 0.3271, 0.0337, 0.7592], ["O", 0.9108, 0.4542, 0.4471], ["O", 0.0095, 0.1951, 0.6609], ["O", 0.1781, 0.5759, 0.9717], ["O", 0.4566, 0.0754, 0.7748], ["Si", 0.0984, 0.6308, 0.9354], ["Si", 0.2334, 0.2665, 0.9542], ["O", 0.8032, 0.7865, 0.4557], ["O", 0.9234, 0.3362, 0.8918], ["Mg", 0.4096, 0.6421, 0.634], ["O", 0.26, 0.146, 0.7388], ["Si", 0.5931, 0.1223, 0.7791], ["Si", 0.6512, 0.6225, 0.9343], ["O", 0.6099, 0.1206, 0.442], ["O", 0.8633, 0.9111, 0.9807], ["O", 0.6277, 0.6266, 0.4328], ["Si", 0.1915, 0.3208, 0.6022], ["Si", 0.3299, 0.3826, 0.6739], ["Si", 0.2032, 0.2796, 0.7443], ["O", 0.5799, 0.7126, 0.8175], ["O", 0.9084, 0.8275, 0.6332], ["O", 0.6931, 0.9602, 0.9348], ["O", 0.873, 0.4333, 0.7494], ["O", 0.3147, 0.2069, 0.9197], ["Si", 0.04, 0.1139, 0.6236], ["Si", 0.4376, 0.9122, 0.6444], ["Si", 0.516, 0.18, 0.6505], ["Si", 0.1098, 0.3923, 0.5253], ["O", 0.4216, 0.9111, 0.4387], ["O", 0.4384, 0.0082, 0.9342], ["Mg", 0.7673, 0.9152, 0.808], ["Si", 0.7368, 0.1193, 0.6971], ["O", 0.3921, 0.5033, 0.6626], ["Si", 0.7903, 0.6873, 0.7509], ["Si", 0.0032, 0.7242, 0.6199], ["O", 0.4082, 0.8545, 0.9932], ["Si", 0.8374, 0.9533, 0.6272], ["O", 0.566, 0.8188, 0.8875], ["O", 0.2433, 0.7884, 0.4761], ["O", 0.3084, 0.371, 0.9772], ["O", 0.769, 0.8968, 0.8657], ["O", 0.1137, 0.998, 0.6381], ["Si", 0.5437, 0.6355, 0.7773], ["O", 0.341, 0.9135, 0.7322], ["Si", 0.3574, 0.9005, 0.9516], ["O", 0.181, 0.9716, 0.5623], ["Si", 0.7297, 0.8498, 0.5525], ["O", 0.5346, 0.4973, 0.7937], ["Si", 0.8869, 0.6368, 0.5436], ["O", 0.6641, 0.0848, 0.7379], ["O", 0.5361, 0.213, 0.603], ["O", 0.8081, 0.8276, 0.7589], ["O", 0.1377, 0.3785, 0.8647], ["Si", 0.4809, 0.8103, 0.5654], ["O", 0.9243, 0.1742, 0.9504], ["O", 0.9405, 0.4104, 0.6801], ["O", 0.9911, 0.9298, 0.4659], ["O", 0.056, 0.6635, 0.6599], ["O", 0.545, 0.6663, 0.9631], ["O", 0.7496, 0.4173, 0.8167], ["O", 0.4422, 0.249, 0.5245], ["O", 0.4686, 0.0436, 0.6607], ["O", 0.2245, 0.8333, 0.8509], ["Si", 0.2218, 0.9739, 0.8421], ["Mg", 0.1258, 0.6714, 0.486], ["Si", 0.3224, 0.222, 0.4976], ["O", 0.5181, 0.8843, 0.6065], ["O", 0.7247, 0.2251, 0.9027], ["O", 0.7649, 0.3082, 0.4779], ["O", 0.2837, 0.3736, 0.7205], ["O", 0.1286, 0.127, 0.4365], ["O", 0.7867, 0.0039, 0.6709], ["Mg", 0.6961, 0.0639, 0.8722], ["O", 0.1157, 0.7864, 0.5984], ["O", 0.1768, 0.1674, 0.9847], ["O", 0.208, 0.2911, 0.5141], ["Si", 0.1799, 0.9114, 0.6065], ["O", 0.8664, 0.3736, 0.9871], ["O", 0.9816, 0.3294, 0.5126], ["Si", 0.8955, 0.8429, 0.4871], ["O", 0.331, 0.0394, 0.8644], ["O", 0.7196, 0.5119, 0.9542], ["Si", 0.8701, 0.2138, 0.9082], ["O", 0.452, 0.7972, 0.6773], ["O", 0.3291, 0.3107, 0.5881], ["O", 0.0913, 0.6486, 0.4292], ["O", 0.7384, 0.9237, 0.594], ["Mg", 0.9638, 0.9058, 0.7543], ["O", 0.1812, 0.6498, 0.8961], ["O", 0.845, 0.2032, 0.7123], ["O", 0.3396, 0.7976, 0.9199], ["O", 0.8426, 0.622, 0.7917], ["O", 0.6609, 0.0536, 0.8149], ["Si", 0.0848, 0.3418, 0.8209], ["O", 0.0134, 0.2164, 0.8194]]}, "structure_after_r2scan": {"lattice_angstrom": [[11.229, 0.0, 0.0], [0.0, 11.229, 0.0], [0.0, 0.0, 33.297]], "sites_fractional": [["Ge", 0.0272, 0.0131, 0.4219], ["Ge", 0.2321, 0.2248, 0.4141], ["Ge", 0.0125, 0.523, 0.4148], ["Ge", 0.2925, 0.8175, 0.4306], ["Ge", 0.5138, 0.0141, 0.4144], ["Ge", 0.7182, 0.2326, 0.4319], ["Ge", 0.5286, 0.537, 0.407], ["Ge", 0.7376, 0.7329, 0.413], ["Ge", 0.3742, 0.1221, 0.3731], ["Ge", 0.357, 0.6431, 0.3842], ["Ge", 0.8685, 0.1248, 0.3866], ["Ge", 0.8749, 0.6217, 0.3721], ["Si", 0.1283, 0.38, 0.3792], ["Si", 0.1411, 0.8814, 0.3808], ["Si", 0.632, 0.3704, 0.3803], ["Si", 0.6325, 0.8814, 0.3758], ["Si", 0.2492, 0.9976, 0.3349], ["Si", 0.2518, 0.5024, 0.3385], ["Si", 0.7558, 0.0042, 0.3376], ["Si", 0.7475, 0.4954, 0.3356], ["Ge", 0.9978, 0.2512, 0.3402], ["Ge", 0.0087, 0.758, 0.3377], ["Ge", 0.5033, 0.2555, 0.3366], ["Ge", 0.5014, 0.7515, 0.3381], ["Ge", 0.1264, 0.1236, 0.2951], ["Ge", 0.3736, 0.3764, 0.2951], ["Ge", 0.1264, 0.6236, 0.2951], ["Ge", 0.3736, 0.8764, 0.2951], ["Ge", 0.6264, 0.1236, 0.2951], ["Ge", 0.8736, 0.3764, 0.2951], ["Ge", 0.6264, 0.6236, 0.2951], ["Ge", 0.8736, 0.8764, 0.2951], ["Ge", 0.0014, 0.9986, 0.252], ["Ge", 0.2486, 0.2514, 0.252], ["Ge", 0.0014, 0.4986, 0.252], ["Ge", 0.2486, 0.7514, 0.252], ["Ge", 0.5014, 0.9986, 0.252], ["Ge", 0.7486, 0.2514, 0.252], ["Ge", 0.5014, 0.4986, 0.252], ["Ge", 0.7486, 0.7514, 0.252], ["Ge", 0.3736, 0.1236, 0.2098], ["Ge", 0.3736, 0.6236, 0.2098], ["Ge", 0.8736, 0.1236, 0.2098], ["Ge", 0.8736, 0.6236, 0.2098], ["Si", 0.1264, 0.3764, 0.2098], ["Si", 0.1264, 0.8764, 0.2098], ["Si", 0.6264, 0.3764, 0.2098], ["Si", 0.6264, 0.8764, 0.2098], ["Si", 0.2486, 0.9986, 0.1686], ["Si", 0.2486, 0.4986, 0.1686], ["Si", 0.7486, 0.9986, 0.1686], ["Si", 0.7486, 0.4986, 0.1686], ["Ge", 0.0014, 0.2514, 0.1686], ["Ge", 0.0014, 0.7514, 0.1686], ["Ge", 0.5014, 0.2514, 0.1686], ["Ge", 0.5014, 0.7514, 0.1686], ["Ge", 0.1264, 0.1236, 0.1265], ["Ge", 0.3736, 0.3764, 0.1265], ["Ge", 0.1264, 0.6236, 0.1265], ["Ge", 0.3736, 0.8764, 0.1265], ["Ge", 0.6264, 0.1236, 0.1265], ["Ge", 0.8736, 0.3764, 0.1265], ["Ge", 0.6264, 0.6236, 0.1265], ["Ge", 0.8736, 0.8764, 0.1265], ["Ge", 0.9946, 0.0047, 0.0858], ["Ge", 0.251, 0.2506, 0.0813], ["Ge", 0.9964, 0.5035, 0.0825], ["Ge", 0.2445, 0.7519, 0.0817], ["Ge", 0.5055, 0.9959, 0.082], ["Ge", 0.7503, 0.2491, 0.0844], ["Ge", 0.501, 0.4937, 0.0842], ["Ge", 0.7514, 0.7503, 0.0828], ["Ge", 0.3855, 0.1216, 0.0374], ["Ge", 0.3607, 0.602, 0.0431], ["Ge", 0.8448, 0.0964, 0.0433], ["Ge", 0.8703, 0.6281, 0.0369], ["Si", 0.1056, 0.3656, 0.0417], ["Si", 0.1148, 0.8902, 0.0426], ["Si", 0.6313, 0.3747, 0.0423], ["Si", 0.6339, 0.8741, 0.0399], ["Si", 0.219, 0.0338, 0.0038], ["Si", 0.2355, 0.4774, 0.0022], ["Si", 0.7296, 0.98, 0.9866], ["Si", 0.7688, 0.4713, 0.0003], ["Ge", 0.9498, 0.2425, 0.0026], ["Ge", 0.9658, 0.7959, 0.9986], ["Ge", 0.5522, 0.2265, 0.9956], ["Ge", 0.499, 0.7327, 0.0107], ["Si", 0.103, 0.6881, 0.7058], ["O", 0.2245, 0.9598, 0.9614], ["O", 0.1138, 0.325, 0.9388], ["O", 0.2367, 0.9979, 0.7959], ["O", 0.4272, 0.6915, 0.755], ["O", 0.0064, 0.5219, 0.9197], ["Si", 0.3953, 0.0951, 0.9031], ["O", 0.6403, 0.1907, 0.6714], ["O", 0.0618, 0.5624, 0.7278], ["Si", 0.2762, 0.7329, 0.8807], ["O", 0.4549, 0.6744, 0.5791], ["O", 0.5408, 0.3028, 0.9456], ["O", 0.2995, 0.8812, 0.6302], ["O", 0.0258, 0.7422, 0.9517], ["O", 0.8835, 0.1023, 0.8751], ["O", 0.1212, 0.1926, 0.5963], ["Si", 0.0455, 0.3933, 0.9032], ["Si", 0.9322, 0.5098, 0.7148], ["O", 0.3864, 0.6609, 0.8614], ["O", 0.2486, 0.6985, 0.7046], ["Si", 0.3041, 0.9952, 0.542], ["Si", 0.697, 0.8402, 0.9064], ["O", 0.5216, 0.1464, 0.8863], ["O", 0.9161, 0.0546, 0.6062], ["O", 0.6634, 0.1156, 0.9851], ["O", 0.9238, 0.9931, 0.8039], ["O", 0.569, 0.3567, 0.8626], ["O", 0.6469, 0.6429, 0.7477], ["O", 0.2967, 0.0725, 0.5012], ["Si", 0.6051, 0.3794, 0.8151], ["Si", 0.3637, 0.7714, 0.7197], ["O", 0.1171, 0.4107, 0.5746], ["O", 0.2015, 0.3587, 0.6493], ["Si", 0.4213, 0.2135, 0.5729], ["Si", 0.9594, 0.2716, 0.6968], ["O", 0.3731, 0.8709, 0.5418], ["Si", 0.9787, 0.0792, 0.8378], ["Si", 0.5865, 0.2715, 0.9014], ["O", 0.5873, 0.2587, 0.7889], ["O", 0.7669, 0.712, 0.5557], ["O", 0.3356, 0.2625, 0.453], ["O", 0.7457, 0.7208, 0.928], ["O", 0.0619, 0.2696, 0.7308], ["O", 0.1926, 0.3213, 0.791], ["O", 0.5916, 0.5838, 0.8918], ["O", 0.0548, 0.8048, 0.7265], ["Si", 0.8718, 0.3995, 0.4907], ["O", 0.0962, 0.0219, 0.8584], ["O", 0.9848, 0.4409, 0.8151], ["O", 0.9602, 0.7253, 0.5113], ["Si", 0.5273, 0.688, 0.8654], ["O", 0.594, 0.8432, 0.537], ["O", 0.8211, 0.9141, 0.5216], ["O", 0.1253, 0.5082, 0.503], ["Si", 0.8587, 0.4727, 0.7954], ["O", 0.8433, 0.5133, 0.5215], ["O", 0.952, 0.626, 0.5866], ["O", 0.3688, 0.0799, 0.5753], ["O", 0.8462, 0.6275, 0.7114], ["O", 0.4138, 0.2625, 0.6702], ["Si", 0.3254, 0.0307, 0.7591], ["O", 0.9099, 0.4526, 0.4477], ["O", 0.0045, 0.1896, 0.6615], ["O", 0.1805, 0.5726, 0.9702], ["O", 0.4566, 0.069, 0.7739], ["Si", 0.0938, 0.6266, 0.9354], ["Si", 0.2307, 0.2613, 0.9559], ["O", 0.8005, 0.7888, 0.4571], ["O", 0.9208, 0.3295, 0.8928], ["Mg", 0.4256, 0.632, 0.6328], ["O", 0.2592, 0.1432, 0.7385], ["Si", 0.5927, 0.1154, 0.7796], ["Si", 0.6467, 0.6166, 0.936], ["O", 0.6048, 0.1221, 0.4424], ["O", 0.8599, 0.9057, 0.9822], ["O", 0.6286, 0.6295, 0.4325], ["Si", 0.1891, 0.3196, 0.6027], ["Si", 0.3268, 0.3794, 0.6745], ["Si", 0.2006, 0.2759, 0.7444], ["O", 0.5733, 0.702, 0.8193], ["O", 0.9047, 0.8252, 0.6339], ["O", 0.6876, 0.9514, 0.9377], ["O", 0.8681, 0.4286, 0.7495], ["O", 0.3134, 0.1987, 0.9225], ["Si", 0.0381, 0.1108, 0.6239], ["Si", 0.4334, 0.9061, 0.6453], ["Si", 0.5107, 0.1746, 0.6513], ["Si", 0.1063, 0.3877, 0.5259], ["O", 0.4214, 0.9095, 0.4404], ["O", 0.436, 0.9993, 0.9362], ["Mg", 0.7642, 0.909, 0.81], ["Si", 0.7343, 0.1163, 0.6977], ["O", 0.3921, 0.4994, 0.6635], ["Si", 0.7851, 0.6816, 0.752], ["Si", 0.9986, 0.7209, 0.6204], ["O", 0.3961, 0.8454, 0.9944], ["Si", 0.8353, 0.9514, 0.6273], ["O", 0.5612, 0.81, 0.8892], ["O", 0.2456, 0.7829, 0.4773], ["O", 0.3056, 0.3671, 0.9783], ["O", 0.7627, 0.8917, 0.8678], ["O", 0.1112, 0.9949, 0.6388], ["Si", 0.5379, 0.6275, 0.7785], ["O", 0.3359, 0.9078, 0.7334], ["Si", 0.3501, 0.8941, 0.9526], ["O", 0.1768, 0.9671, 0.5629], ["Si", 0.7284, 0.8509, 0.5525], ["O", 0.5291, 0.4885, 0.7943], ["Si", 0.8827, 0.6359, 0.5435], ["O", 0.6676, 0.077, 0.7392], ["O", 0.5318, 0.2071, 0.604], ["O", 0.8018, 0.8217, 0.7605], ["O", 0.1339, 0.3734, 0.8652], ["Si", 0.4815, 0.8069, 0.5654], ["O", 0.9205, 0.1706, 0.9523], ["O", 0.9374, 0.4076, 0.6803], ["O", 0.9919, 0.9295, 0.4666], ["O", 0.0494, 0.6596, 0.6607], ["O", 0.5417, 0.665, 0.9643], ["O", 0.7459, 0.4117, 0.8171], ["O", 0.4374, 0.2449, 0.5255], ["O", 0.465, 0.0376, 0.6616], ["O", 0.2265, 0.8284, 0.8489], ["Si", 0.2213, 0.9703, 0.8426], ["Mg", 0.1255, 0.6673, 0.4866], ["Si", 0.3174, 0.2173, 0.4985], ["O", 0.5155, 0.8759, 0.608], ["O", 0.7224, 0.2177, 0.9037], ["O", 0.7618, 0.307, 0.478], ["O", 0.2806, 0.3715, 0.7211], ["O", 0.1238, 0.1308, 0.4376], ["O", 0.7851, 0.0028, 0.671], ["Mg", 0.6922, 0.0577, 0.8737], ["O", 0.1118, 0.7828, 0.5995], ["O", 0.1712, 0.1641, 0.9866], ["O", 0.203, 0.2829, 0.5168], ["Si", 0.1764, 0.9075, 0.6072], ["O", 0.8643, 0.3707, 0.9886], ["O", 0.9768, 0.328, 0.5136], ["Si", 0.8963, 0.8431, 0.4877], ["O", 0.3287, 0.0331, 0.8665], ["O", 0.713, 0.5059, 0.9565], ["Si", 0.8678, 0.2073, 0.9096], ["O", 0.4475, 0.7916, 0.6784], ["O", 0.3278, 0.3097, 0.5896], ["O", 0.0875, 0.6482, 0.4304], ["O", 0.7345, 0.9226, 0.5946], ["Mg", 0.9561, 0.9019, 0.755], ["O", 0.1697, 0.6494, 0.8948], ["O", 0.8408, 0.2027, 0.7125], ["O", 0.3292, 0.794, 0.9201], ["O", 0.8398, 0.6161, 0.7924], ["O", 0.6571, 0.0472, 0.8162], ["Si", 0.0816, 0.3355, 0.8214], ["O", 0.0116, 0.2091, 0.8205]]}, "definitions": "The barrier for holes is the channel's valence edge less the insulator's, and that for electrons is the insulator's conduction edge less the channel's. By our own rule, the glass's valence edge passes over one filled level for every 20 anions, which in oxides usually puts it 0.2 to 0.7 eV under the highest, and with nitrogen can put it further. Its conduction edge passes over up to as many empty levels that are spread over fewer than ten atoms.", "run_times": ["r²SCAN and HSE06 on the channel's crystal in our DFT code (8 atoms): 227 s on 16 vCPUs (AMD EPYC).", "melt, quench and vibrations of the glass with PET-MAD, 6 runs (116 atoms): 1,085 to 1,237 s each on 4 vCPUs (Intel Xeon).", "r²SCAN relaxation of the glass in our DFT code, 6 runs (116 atoms): 180 to 485 s each on 16 vCPUs (AMD EPYC, Intel Xeon).", "levels of the glass in our DFT code, once with HSE06 and twice with dielectric-dependent PBE0, 6 runs (116 atoms): 208 to 313 s each on 16 vCPUs (AMD EPYC).", "melt and quench of the insulator on the channel with PET-MAD, 10 runs (243 atoms): 544 to 1,040 s each on 16 vCPUs (AMD EPYC, Intel Xeon).", "r²SCAN relaxation of the stack in our DFT code, 10 runs (243 atoms): 198 to 669 s each on 16 vCPUs (AMD EPYC, Intel Xeon)."]}